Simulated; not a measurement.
{"formula": "MoS2", "space_group": "P6_3/mmc", "property": "core-level shift in X-ray photoemission", "of": {"line": "S 2p", "reference": "2H-TaS₂, in space group 194"}, "method": {"name": "r²SCAN without spin–orbit coupling, with a core electron taken out of one atom in a supercell of 54 atoms, and the valence electrons relaxed (ΔSCF). Our own script subtracts the reference crystal's result", "program": "VASP 6.6.1, with our DFT code and pydefect 0.10.1 for a charged supercell's images", "known_error": "In our tests on 31 lines of mostly covalent crystals with a gap and no oxygen or halogen, it missed the measured shifts by 0.3 eV on average, usually too high, and by about 0.9 in diamond, AlN and ZnS, while in ionic oxides most shifts were about 1 eV too high."}, "notes": ["The hole leaves the supercell charged. The screening part includes a correction of +0.14 eV for its periodic images, with the electrons' permittivity of 5.8 to 14.7 that our DFT code gives in r²SCAN.", "Counted from the valence band's top, as the known error's measurements of such crystals are too, a shift tells as much of that top as of the atom's charge. Counted from the Fermi level, as most spectra are, the line would lie higher by up to that top's real distance from the conduction band. The top is r²SCAN's, whose error differs between kinds of state, so a small shift between two crystals with unlike tops may be the functional's.", "A positive shift is a higher binding energy than the reference's. The initial-state part is from the level's depth in the ground state, and the screening part is positive where the hole is screened less well than in the reference. Satellites, vibrations and surfaces are left out.", "The level's depth is from the crystal's own cell, and the screening part from two runs of the supercell with the same settings, with the hole and without. There the hole's atom is a species of its own, and the others may have softer PAW files.", "The reference was calculated at its measured structure."], "caution": "The crystal's structure or ground state is in some doubt; see the notes after the results.", "structure": {"cell": {"a": 3.173, "c": 12.435}, "sites": [["Mo", "2c", "1/3", "2/3", 0.25], ["S", "4f", "1/3", "2/3", 0.6249]], "relaxed_in": "r²SCAN+rVV10", "starting_structure": "a measured one from the Crystallography Open Database"}, "values": {"binding_energy_from_the_valence_band_top_eV": 161.81, "binding_energy_shift_eV": 1.0, "initial_state_part_eV": 0.81, "screening_part_eV": 0.19, "counted_from": "the valence band's top", "reference_counted_from": "the Fermi level"}, "ground_state": {"method": "r²SCAN+rVV10", "program": "our DFT code", "energy_above_hull_meV_per_atom": 0, "magnetic_order": "none"}, "notes_on_the_results": {"notes": ["The remaining notes are on the crystal's structure and ground state.", "At its size, the gap in r²SCAN+rVV10 is typically 20 to 40% too narrow, by our tests, and can be under half the real one."]}, "run_times": {"this_property": ["Our DFT code, r²SCAN DFPT permittivity and Born charges with their ground state (6 atoms, 363 k-points, 363-point k-mesh for the density and further k-points of its own for the field's response): 10 s on 16 vCPUs (AMD EPYC).", "pydefect, image-charge correction: 2 s on 4 vCPUs (AMD EPYC).", "Its runs, timed or not, include those on its reference."]}}